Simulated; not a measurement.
{"formula": "CuInSiS4", "space_group": "I-4", "property": "point defect", "of": {"defect": "Ni on Cu's site"}, "method": {"name": "DD-RSH-CAM supercell at one k-point, with the atoms held where r²SCAN left them after a search in PBEsol, and corrected for its size", "program": "VASP 6.6.1, with our DFT code for the band gap and the permittivities, and pydefect 0.10.1 for the correction", "known_error": "Only four levels of V to Ni in semiconductors were checked, which were 0.5 eV from measured ones on average and up to 1.2."}, "notes": ["Charges from +3 to −1 were calculated, in a supercell of 56 atoms whose images lie 11.2 Å apart. There, at one mean-value k-point, away from Γ, VASP relaxed 23 defect structures with PBEsol, and then, with r²SCAN, the best at each charge that the defect held. A relaxation stops, often at its first step in the second functional, once it is predicted to gain under 4 meV more in the first or 8 meV in the second, and that gain is counted. One that runs out of steps may have up to 50 meV left. The size correction (after Kumagai and Oba) uses a static permittivity of 8.7 to 9.6 by axis.", "Where Ni has a partly filled d or f shell, its levels are less sure, since its structures and spins come from semilocal functionals, and a hybrid too can misplace such a shell.", "The remaining notes are on the crystal's structure and ground state.", "r²SCAN puts Cu's and Ag's filled d levels too high, so such a compound's gap is typically 0.6 to 1.1 eV too narrow, and can close."], "caution": "Some of these results are doubtful; see the notes after them.", "values": {"host_band_gap_eV": 3.39, "stable_charges": null, "transition_levels": [{"charges": "+1/0", "above_valence_band_eV": null, "below_conduction_band_eV": null}]}, "structure": {"cell": {"a": 5.597, "c": 9.74}, "sites": [["Cu", "2a", 0, 0, 0], ["In", "2b", 0, 0, 0.5], ["Si", "2c", 0, 0.5, 0.25], ["S", "8g", 0.2167, 0.2547, 0.1375]], "relaxed_in": "r²SCAN", "starting_structure": "a calculated one, made by putting other elements into a structure from the Materials Project or the Crystallography Open Database and relaxing it with the learned potential PET-OMat"}, "ground_state": {"method": "r²SCAN", "program": "our DFT code", "energy_above_hull_meV_per_atom": 0, "magnetic_order": "none"}, "notes_on_the_results": {"notes": ["VASP then ran DD-RSH-CAM on four of the defect's structures and on the perfect cell, with the atoms held. Those are the states that were stable in r²SCAN or might become so, with any other spin that lay lowest in PBEsol but that neither of the two could hold, and the hybrid hasn't tested any other charge. The valence-band top is the perfect cell's highest level, moved by r²SCAN's step from its k-point to the true top, and the gap of 3.4 eV is DD-RSH-CAM's by our DFT code. DD-RSH-CAM's share of exact exchange falls from 100% at short range to 16% at long range, which is the inverse of the crystal's electronic permittivity, and is half way between at 0.4 Å. In our tests DD-RSH-CAM gives Cu₂O its measured gap, but makes those of CuCl, CuBr and CuI 0.5 to 0.8 eV too wide.", "A charge of +3 isn't counted, since its last carriers may belong to the host, and stay near the defect only in so small a cell. But it may be a real state of the defect.", "As the Fermi level rises through the gap, the defect's charge seems to go from +3 to +1, then 0. (+3/+1) isn't settled: at a charge of +2, a further electron may well be held like the one before it, but this method can't show by how much. Whatever that state's energy, the charges +3 and +1 cross 1.39 eV above the valence-band top and 2.00 eV below the conduction-band bottom. The charge of +1 may not be stable at all, since the state at a charge of +2 may lie lower. (+1/0) isn't settled, and came out 2.66 eV above the valence-band top and 0.73 eV below the conduction-band bottom. No negative state was found to be stable in the gap.", "Counting from the valence-band top, the study from r²SCAN's energies, in HSE06's gap of 2.7 eV, has (+1/0) at 1.07 eV; (0/−1) at 2.32 eV. That puts (+1/0) 1.65 eV and (0/−1) 0.40 eV below HSE06's conduction-band bottom.", "At a charge of +1, with two unpaired electrons and 95% of the atoms' spin on one Ni, it has 4 S at 2.26 to 2.31 Å, where Cu had 4 S at 2.30 Å. At a charge of 0, with one unpaired electron and 96% of the atoms' spin on one Ni, it has 4 S at 2.26 Å, where Cu had 4 S at 2.30 Å. At a charge of +3, with four unpaired electrons and 95% of the atoms' spin on one Ni and two Cu, it has 4 S at 2.25 Å, where Cu had 4 S at 2.30 Å.", "At a charge of +3, DD-RSH-CAM leaves a force of 1.2 eV/Å, net of any in the perfect cell, on an atom, so that state might gain up to some tenths of an eV by relaxing.", "No charge more positive than +3 was calculated, though it may reach one, so a level may be missing. Only the nearest neighbours are listed, so longer bonds may be left out."]}, "run_times": {"this_property": ["Our DFT code, r²SCAN DFPT permittivity and Born charges with their ground state (7 atoms, 5×5×5 k-mesh, further k-points of its own for the field's response): 12 s on 16 vCPUs (AMD EPYC).", "Our DFT code, RPA@r²SCAN dielectric matrix at one q-point with its ground state (7 atoms, 4 k-points, 636 empty bands, 150 eV screening cutoff): 7 s on 16 vCPUs (AMD EPYC).", "Our DFT code, DD-RSH-CAM single point (7 atoms, 4×4×4 k-mesh): 18 s on 16 vCPUs (AMD EPYC).", "Our DFT code, DD-RSH-CAM's screened stand-in single point with band energies (7 atoms, 4×4×4 k-mesh, bands at 1 k-point): 35 s on 16 vCPUs (AMD EPYC).", "Our DFT code, r²SCAN single point (7 atoms, 4×4×4 k-mesh): 5 s on 4 vCPUs (Intel Xeon 6975P-C).", "Our DFT code, HSE06 single point with band energies (7 atoms, 4×4×4 k-mesh, bands at 1 k-point): 21 s on 16 vCPUs (AMD EPYC).", "Our DFT code, r²SCAN single point with band energies (7 atoms, 128 k-points, bands at 4 k-points): 6 s on 4 vCPUs (Intel Xeon 6975P-C).", "Our DFT code, r²SCAN DFPT Γ-point phonons, permittivity and Born charges with their ground state (7 atoms, 5×5×5 k-mesh, further k-points of its own for the field's response): 25 s on 16 vCPUs (AMD EPYC).", "pydefect, finite-size charge corrections, 27 runs: 1 to 3 s each on 4 vCPUs, summing to 54 s.", "Its runs, timed or not, include those on the perfect crystal, and the semilocal search for the defect's structures."]}}